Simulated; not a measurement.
{"formula": "Ba3Au", "space_group": "P4/mmm", "property": "relaxed structure and formation energy", "method": {"name": "r²SCAN", "program": "dft", "known_error": "On alloys and other crystals with few anions or none in our tests, it missed measured formation enthalpies by 0.05 eV per atom and volumes by 1.5% on average. Its competing phases and elements may have used any of our builds. Put on one zero, their energies agreed within 0.13 meV per atom in nine of ten, but about one magnetic run in fifty ended in another state."}, "notes": ["A learned potential took the relaxation's first steps, and DFT finished it. No distortion of lower symmetry was looked for, except any that an order of spins or orbitals brings, so the crystal may be unstable against one.", "The values with spin–orbit coupling rest on a further run, with no atom moved and the spins started along c. All the others leave it out.", "The hull is built from a list of measured and predicted phases of these elements, in the same method. Most of those were relaxed by a learned potential and then loosely by DFT, which in a few left the potential's cell as it was.", "In our tests the cohesive energies of 22 transition metals missed by 0.4 eV per atom on average, and a compound carries its elements' errors in proportion.", "The states at the Fermi level are averaged over about 0.1 eV.", "A label such as Ba1 counts that element's sites, in the structure's order.", "The formation energy is relative to bcc Ba and fcc Au."], "caution": "Some of these results are doubtful; see the notes after them.", "structure": {"cell": {"a": 4.114, "c": 11.185}, "sites": [["Ba", "1a", 0, 0, 0], ["Ba", "2h", 0.5, 0.5, 0.3336], ["Au", "1b", 0, 0, 0.5]], "relaxed_in": "r²SCAN", "before_relaxation": {"source": "a calculated one from the Alexandria database", "space_group": "P4/mmm", "cell": {"a": 4.153, "c": 10.952}, "sites": [["Ba", "1a", 0, 0, 0], ["Ba", "2h", 0.5, 0.5, 0.3278], ["Au", "1b", 0, 0, 0.5]]}}, "values": {"formation_energy_eV_per_atom": -0.395, "energy_above_hull_meV_per_atom": 41, "cohesive_energy_eV_per_atom": 2.78, "band_gap_eV": 0.0, "states_at_fermi_level_per_eV_per_atom": 0.73, "unenhanced_sommerfeld_coefficient_mJ_per_K2_per_mol_of_atoms": 1.72, "density_g_per_cm3": 5.34, "volume_Å3_per_atom": 47.34, "magnetic_order": "ferromagnetic", "kind_of_order_is_decided_in_this_method": true, "net_moment_μB_per_formula_unit": 0.16, "formation_energy_with_spin_orbit_eV_per_atom": -0.393, "band_gap_with_spin_orbit_eV": 0.0, "states_at_fermi_level_with_spin_orbit_per_eV_per_atom": 0.75, "dimensions_of_bonding": 3, "is_polar": false, "nearest_neighbours_Å": {"Ba–Au": 3.45, "Ba–Ba": 3.72}, "neighbours": {"Ba1": "12 Ba (4 at 4.11 and 8 at 4.73 Å) [distorted cuboctahedron]", "Ba2": "4 Au at 3.45 Å and 9 Ba (1 at 3.72, 4 at 4.11 and 4 at 4.73 Å)", "Au": "8 Ba at 3.45 Å [cube]"}, "lowest_mixture_of_other_formulas": [{"formula": "Ba4Au", "space_group": "I4/mmm", "share_of_atoms": 0.625, "formation_energy_eV_per_atom": -0.343, "structure_is_from": "our own calculations"}, {"formula": "Ba2Au", "space_group": "Fd-3m", "share_of_atoms": 0.375, "formation_energy_eV_per_atom": -0.562, "structure_is_from": "Alexandria"}], "energy_above_that_mixture_meV_per_atom": 30}, "notes_on_the_results": {"notes": ["The crystal lies 41 meV per atom above another structure of this formula, one from our own calculations in space group P6_322. That structure has a formation energy of −0.436 eV per atom and 53.5 Å³ per atom, and is listed with 8 atoms in its primitive cell. On its own mesh of k-points, that structure's gap is zero in r²SCAN.", "DFT often gives a metal weak moments that the real one lacks, so this one's may not be real."]}, "run_times": {"relaxation_and_ground_state": ["The learned potential PET-MAD, first guess at the structure, which DFT may not use (4 atoms): 10 s on 4 vCPUs (AMD EPYC).", "r²SCAN single point, 9 runs: from 6 s (4 atoms, 50 k-points, spin-polarised) to 95 s (8 atoms, 128 k-points, spin-polarised, light settings) on 4 vCPUs (Intel Xeon), summing to 4.1 min.", "r²SCAN relaxation (4 atoms, 196 k-points, spin-polarised, 5 steps): 42 s on 4 vCPUs (Intel Xeon).", "r²SCAN relaxation, 2 runs (4 atoms, 1,152 k-points): 31 s (spin-polarised, 4 steps) and 37 s (5 steps) on 16 vCPUs (Intel Xeon).", "r²SCAN single point with band energies (4 atoms, 1,152 k-points, bands at 115 k-points, spin-polarised): 57 s on 16 vCPUs (Intel Xeon).", "r²SCAN single point with density of states (4 atoms, 1,000 k-points, spin-polarised): 17 s on 16 vCPUs (Intel Xeon).", "r²SCAN+SOC single point with density of states (4 atoms, 1,000 k-points): 63 s on 16 vCPUs (Intel Xeon).", "Together these used 75 vCPU-minutes."]}}